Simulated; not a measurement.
{"formula": "Y2Pt5Ga", "space_group": "I4mm", "property": "electric field gradients and quadrupole couplings", "method": {"name": "r²SCAN", "program": "dft", "known_error": "These runs use's own PAW data, which differ from the ground state's."}, "notes": ["The gradients are for atoms at rest. Vzz is the tensor's principal value of largest size. A coupling is the size of eQVzz/h, for the isotope's tabulated quadrupole moment Q (Stone, IAEA, INDC(NDS)-0833, 2021). A site's number counts its element's sites in the structure's order.", "Spin–orbit coupling is left out, which can move the gradients at and beside Pt. In our tests it moved some heavy elements' by next to nothing, and Bi's in Bi₂Se₃ by over half."], "caution": "Some of these results are doubtful; see the notes after them.", "structure": {"cell": {"a": 5.867, "c": 8.314}, "sites": [["Y", "4b", 0, 0.5, 0], ["Pt", "2a", 0, 0, 0.0019], ["Pt", "8c", 0.2392, 0.2392, 0.2557], ["Ga", "2a", 0, 0, 0.5986]], "relaxed_in": "r²SCAN", "starting_structure": "a calculated one from the Alexandria database"}, "values": {"sites": {"Y": {"Vzz_1e21_V_per_m2": 5.34, "asymmetry": 0.12}, "Pt1": {"Vzz_1e21_V_per_m2": -9.22, "asymmetry": 0.0, "Vzz_axis": "along c"}, "Pt2": {"Vzz_1e21_V_per_m2": 15.6, "asymmetry": 0.81, "Vzz_axis": "at 37° to its shortest bond (to Ga)"}, "Ga": {"Vzz_1e21_V_per_m2": 4.11, "asymmetry": 0.0, "isotope": "69Ga", "quadrupole_coupling_size_MHz": 17.0, "highest_NQR_line_MHz": 8.5}}}, "ground_state": {"method": "r²SCAN", "program": "dft", "energy_above_hull_meV_per_atom": 106, "magnetic_order": "none"}, "notes_on_the_results": {"notes": ["By Löwdin's projections in the DFT code, Pt1's d orbitals hold 9.02 electrons, and dxy + dx²−y² − (dxz + dyz)/2 − dz² is +0.05, with z along the axis of Vzz; Pt2's d orbitals hold 9.02 electrons, and dxy + dx²−y² − (dxz + dyz)/2 − dz² is 0.00, with z along the axis of Vzz. These counts move charge from anions to cations, so they compare only between sites with like neighbours, and to about 0.03 electron. A positive imbalance makes Vzz more positive, but uneven p orbitals, which aren't counted, often outweigh it.", "The gradient at Pt1 and Pt2 is what is left of large parts that cancel.", "At Y and Ga, a coarser mesh of k-points may change the gradient by up to a quarter, or by 0.04 × 10²¹ V/m² where it is small.", "We haven't compared a gradient at Pt1 and Pt2 with measurement, so the known error doesn't cover it.", "Where the asymmetry is near 1, Vzz's sign and axis say little."]}, "run_times": {"this_property": ["r²SCAN single point with electric field gradients (8 atoms, 14×14×14 k-mesh): 4.0 min on 4 vCPUs (Intel Xeon).", "r²SCAN single point with electric field gradients on a coarser k-mesh as a check (8 atoms, 11×11×11 k-mesh): 82 s on 4 vCPUs (Intel Xeon).", "r²SCAN single point (8 atoms, 600 k-points): 32 s on 4 vCPUs (Intel Xeon).", "Together these used 24 vCPU-minutes."]}}